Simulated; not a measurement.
{"property": "capture of carriers at a defect's level", "host": "α-quartz SiO₂", "formula": "SiO2", "space_group": "P3_221", "defect": "As on a site of Si next to an interstitial H", "symbol": "As_Si–H_i", "level": "(-1/-2)", "method": "Every value is calculated by DFT, and not measured, in our plane-wave PAW DFT code. Each is under its method's name: the screened hybrid HSE06; DD-r²SCAN, which is r²SCAN with a share of 1/ε∞ = 0.417 of unscreened exact exchange; the middle-range hybrid HISS; or plain r²SCAN, whose gap is too narrow. The cell has 144 sites, on r²SCAN's lattice, with one mean-value k-point and smooth cutoffs centred on 510 eV (HSE06 and HISS) and 540 eV (DD-r²SCAN and r²SCAN). Each charge's start came from a search of many sites, shapes and spins in r²SCAN and HSE06, on an earlier build. HSE06 relaxed those starts. To find two states that a downhill path joins, one charge's structure is then given the other charge and relaxed. Each method relaxed both states at those spins, and followed each along the line through the minima, with closed shells kept unpolarised. Lower electronic states were searched for at both minima's structures, and not at the other points. The points take a looser SCF tolerance than the default, which moved a test's energy by under 0.2 meV. Where the carrier leaves its orbital on the defect, the difference of the two curves is extended as a straight line. Levels have Kumagai and Oba's correction (Phys. Rev. B 89, 195205), and count from that method's own band edges. The ions beyond the cell are added, as a second vibration that a point charge displaces, to the relaxation energies, Huang–Rhys factors, light, barriers and cross-sections. Cross-sections follow Alkauskas, Yan and Van de Walle (Phys. Rev. B 90, 075202), on each method's anharmonic curves. All take HSE06's electron–phonon coupling with the bands within 26 meV of the edge, uncorrected for the cell's charge, and a point charge's Sommerfeld factor at HSE06's harmonic mean mass. That analysis is by our own code. There is no spin–orbit coupling, dispersion term, vibrational entropy or narrowing of the gap by vibrations.", "lab_check": {"result": "This kind missed most of the marks that were set before it was compared with measurements. Only its levels passed. The figures are HSE06's, mostly for Si, Ge and GaN, and no gate oxide or silicon nitride was checked.", "levels": "Passed in HSE06 and DD-r²SCAN, and missed in the other two. 55 of 57 were found, and missed by 0.13 eV on average (10% of the gap), and by up to 0.67. DD-r²SCAN's missed by 0.13, HISS's by 0.18 and r²SCAN's by 0.28. Differences within a host missed by 0.14 eV, which is 90% of their mean size, though those over 0.2 eV had the right sign in 93% of pairs. The only three in oxides (Ga₂O₃ and ZnO) were all about 0.4 eV too shallow (34 to 71% of their depth). HSE06's gaps of GaN and AlN are 8% too narrow, and the other hybrids' 5 to 16% too wide. Oxides' gaps may be further off.", "relaxation_energies": "Missed. 20 were too large by 0.17 eV on average (53% of the measured mean), as an offset and not a factor, and the other hybrids' were larger still. In GaN about 0.07 eV of that comes from how the measured ones are defined. Changes within a host were good to 28%, and those over 0.1 eV had the right sign in 96% of pairs. Ten phonon energies were 37% too low, largely as they leave out the ions beyond the cell.", "light": "Missed. All 16 energies were too low, by 0.45 eV on average (17%; DD-r²SCAN's missed by 12% and HISS's by 11%) and by up to 1.3 in ZnO, though changes over 0.2 eV within a host all had the right sign. Ten widths in GaN were within 11% on average, but their order was unreliable.", "cross_sections": "Missed badly. 30 of 44 got a value. The 16 that release under three times their relaxation energy were off by a median factor of 10, and by up to 10⁵. The other 14 were off by a median factor of about 6,000, and by up to 10¹⁰ or more, nearly all too low, as were all 7 at attractive centres.", "barriers": "Missed. The cross-sections' own had a value for only 11, which missed by 0.02 eV on average, or as much as their size. Of the 16 classical barriers on the curves, 8 were under 0.1 eV, and the rest were 0.12 to 2.3 eV. So a high barrier or a small cross-section here doesn't show that the real capture is slow."}, "known_error": "A random sample, of 69 levels of 25 defects, was repeated in HSE06 in a cell about twice as large, at one k-point. In gaps over 2 eV the levels moved by 0.3% of the gap on average, the relaxation energies by 1.5% of their mean and the barriers by 5% of theirs. In narrower gaps those were 1.3%, 7% and 27%, the last mostly in a few cases. Cross-sections typically moved under twofold, but at worst by over 10⁵ (in Ge). By the later, fuller set of those repeats, about one in nine distances between the minima, and one in seven Huang–Rhys factors, moved by 10% or more. Searching 26 crossings in all coordinates changed their barriers by about 20% of their mean, and lowered 5 by over 0.1 eV. In a small cell, VASP's HSE06 repeated 172 sums of the two relaxation energies to 0.3% of their mean in the wider gaps, and to 0.5% in the narrower. In one more it ended in another electronic state, and was 55% higher. A barrier that rests on an extended curve is rough. Searching 61 defects again, with three times the random moves, found a lower state at 7 of their 183 stable charges (4%).", "definitions": "Q is the mass-weighted distance along the straight line from the higher charge's minimum (x = 0) to the lower's (x = 1). A charge's relaxation energy is its energy at the other's structure above its own minimum. Its phonon energy is from the cell's curvature along Q about that minimum, and its Huang–Rhys factor counts the phonons in its relaxation. A barrier on the curves is the least classical energy at which the two states meet, with the carrier at its band's edge. Tunnelling or a crossing off the line can make a real activation energy far lower, and a repulsive centre's field adds to it. Marcus's is (released − λ)²/4λ, for the mean relaxation energy λ, where the two are within twofold. A capture is inverted if it releases more than the final charge's relaxation energy. Light's energies are vertical ones, between the level and that band's edge. They're given where they lie in the gap and both charges keep the carrier on the defect, and don't show that it glows. A width is at half height, for a Gaussian. It takes one vibration along the line for all those in the cell, and so is narrower than they would give wherever soft and stiff ones both take part. A cross-section is for direct capture by many phonons alone, into one final structure, and is the coefficient over √(3kT/m), with the density-of-states mass. It leaves out capture through excited or hydrogen-like states, other vibrations, Auger capture and light, so a real one can be far larger. The carrier is taken to be in its band, though many oxides trap holes by themselves. A host's atom between the sites, with an empty site beside it, has sometimes just swung aside by about 1 Å, with its bonds whole. A small v is a vacancy.", "notes_with_values_in_HSE06_unless_they_name_another_method": ["Some of these results are doubtful; see the notes after them."], "band_gap_eV": {"HSE06": 7.82, "DD-r²SCAN": 10.58, "HISS": 8.97, "r²SCAN": 6.61}, "level_above_valence_band_eV": {"HSE06": 6.34, "DD-r²SCAN": 8.28, "HISS": 7.13, "r²SCAN": 5.43}, "distance_between_the_minima_u½Å": {"HSE06": 4.53, "DD-r²SCAN": 5.26, "HISS": 5.04, "r²SCAN": 4.4}, "longest_move_of_an_atom_Å": {"HSE06": 0.56, "DD-r²SCAN": 0.62, "HISS": 0.61, "r²SCAN": 0.54}, "part_of_each_relaxation_energy_from_ions_beyond_the_cell_eV": 0.33, "states": [{"charge": -1, "net_spin_μB": 1, "structure_in_HSE06": "One H lies between the sites, with 1 As at 1.56 Å, 6 O at 2.39 to 2.72 Å and 1 Si at 2.76 Å. One As lies 0.48 Å from a 4-fold site of Si, with 1 H at 1.56 Å and 4 O at 1.79 to 1.94 Å. Those two atoms are 1.56 Å apart.", "relaxation_energy_eV": {"HSE06": 1.86, "DD-r²SCAN": 2.19, "HISS": 2.1, "r²SCAN": 1.74}, "phonon_energy_meV": {"HSE06": 32, "DD-r²SCAN": 32, "HISS": 32, "r²SCAN": 31}, "Huang_Rhys_factor": {"HSE06": 51.0, "DD-r²SCAN": 60.0, "HISS": 58.0, "r²SCAN": 48.0}}, {"charge": -2, "net_spin_μB": 0, "structure_in_HSE06": "One H lies between the sites, with 1 As at 1.55 Å, 6 O at 2.42 to 2.72 Å and 1 Si at 2.69 Å. One As lies 0.58 Å from a 4-fold site of Si, with 1 H at 1.55 Å and 3 O at 1.84 to 2.03 Å. Those two atoms are 1.55 Å apart.", "relaxation_energy_eV": {"HSE06": 1.91, "DD-r²SCAN": 2.16, "HISS": 2.12, "r²SCAN": 1.8}, "phonon_energy_meV": {"HSE06": 23, "DD-r²SCAN": 22, "HISS": 22, "r²SCAN": 23}, "Huang_Rhys_factor": {"HSE06": 71.0, "DD-r²SCAN": 87.0, "HISS": 83.0, "r²SCAN": 66.0}}], "electron_capture": {"reaction": "As_Si–H_i(-1) + e⁻ → As_Si–H_i(-2)", "centre": "repulsive", "energy_released_eV": {"HSE06": 1.48, "DD-r²SCAN": 2.3, "HISS": 1.84, "r²SCAN": 1.17}, "barrier_on_the_curves_eV": {"HSE06": 0.03, "DD-r²SCAN": 0.0, "HISS": 0.01, "r²SCAN": 0.06}, "Marcus's_barrier_eV": {"HSE06": 0.02, "DD-r²SCAN": 0.0, "HISS": 0.01, "r²SCAN": 0.05}, "emitted_light_eV": {"DD-r²SCAN": 0.14}, "absorbed_light_that_frees_the_carrier_eV": {"HSE06": 3.35, "DD-r²SCAN": 4.48, "HISS": 3.95, "r²SCAN": 2.92}, "doubts_on_the_cross_section": "With the coupling at As_Si–H_i(-1) instead, HSE06 gives 1.6e-20 cm². A point charge overstates the repulsion of so heavy or weakly screened a carrier.", "direct_multiphonon_cross_section_at_300_K_cm²": {"HSE06": 2.8e-22, "DD-r²SCAN": 8.7e-22, "HISS": 6e-22, "r²SCAN": 8.2e-23}, "its_range_among_the_hybrids_in_decades": 0.5, "in_HSE06": {"coupling_eV_per_u½Å": 0.0009, "coupling_taken_at": "As_Si–H_i(-2)", "Sommerfeld_factor_at_300_K": 3.5e-05, "coefficient_at_300_K_cm³_per_s": 4.7e-15, "cross_section_cm²": {"150 K": 1.2e-23, "450 K": 1.2e-21}, "its_activation_energy_near_300_K_eV": 0.1}}, "hole_capture": {"reaction": "As_Si–H_i(-2) + h⁺ → As_Si–H_i(-1)", "centre": "attractive", "energy_released_eV": {"HSE06": 6.34, "DD-r²SCAN": 8.28, "HISS": 7.13, "r²SCAN": 5.43}, "barrier_rests_on_an_extended_curve_in": "HSE06, DD-r²SCAN, HISS and r²SCAN", "barrier_on_the_curves_eV": {"HSE06": "over 2.5", "DD-r²SCAN": "over 2.5", "HISS": "over 2.5", "r²SCAN": "over 2.5"}, "Marcus's_barrier_eV": {"HSE06": "over 2.5", "DD-r²SCAN": "over 2.5", "HISS": "over 2.5", "r²SCAN": 1.89}, "emitted_light_eV": {"HSE06": 4.48, "DD-r²SCAN": 6.1, "HISS": 5.03, "r²SCAN": 3.69}, "its_width_at_0_K_eV": {"HSE06": 0.62, "DD-r²SCAN": 0.63, "HISS": 0.62, "r²SCAN": 0.6}, "absorbed_light_that_frees_the_carrier_eV": {"DD-r²SCAN": 10.44}, "doubts_on_the_cross_section": "In HSE06 the capture releases over three times its relaxation energy, where one vibration gives far too little, and other routes usually take over. An attractive centre often captures much faster through its hydrogen-like states.", "direct_multiphonon_cross_section_at_300_K_cm²": {"HSE06": "under 1e-24", "DD-r²SCAN": "under 1e-24", "HISS": "under 1e-24", "r²SCAN": "under 1e-24"}, "in_HSE06": {"coupling_eV_per_u½Å": 0.016, "coupling_taken_at": "As_Si–H_i(-1)", "Sommerfeld_factor_at_300_K": 130.0}}, "agreement_between_methods": {"the_level_lies": {"in the gap's upper half": "HSE06, DD-r²SCAN, HISS and r²SCAN"}, "the_lower_barrier_on_the_curves_is": {"the electron's": "HSE06, DD-r²SCAN, HISS and r²SCAN"}, "the_electron's_capture_is": {"not inverted": "HSE06, HISS and r²SCAN", "inverted": "DD-r²SCAN"}, "the_hole's_capture_is": {"inverted": "HSE06, DD-r²SCAN, HISS and r²SCAN"}, "range_of_λ_among_the_hybrids_as_percent_of_its_mean": 14}, "atoms_in_HSE06": {"orbital_that_takes_the_carrier": "By Löwdin's projections at x = 0.4 and one k-point, which can make like atoms differ, it has 47% on As1 (mostly p), 17% on O4 (mostly p), 11% on H1 (mostly s), 10% on O3 (mostly p) and 6% on O2 (mostly p), and 0% on the half of the atoms that is furthest from the defect.", "bonds_and_near_distances_that_change_most_Å_from_-1_to_-2": ["O4–As1 1.936 → 2.511", "O3–As1 1.881 → 2.032", "O2–As1 1.869 → 1.954", "O1–As1 1.790 → 1.838", "O4–Si1 1.583 → 1.540", "Si1–O5 1.633 → 1.665"], "columns": "atom | place at x = 0, in Å from the defect's middle | move to x = 1, in Å | moments at x = 0 and 1, in μB | Bader charges likewise", "nearest_atoms": ["H1 | 0.15 -0.73 0.24 | 0.05 -0.05 -0.08 | 0.12 0.00 | -0.28 -0.37", "As1 | -0.15 0.73 -0.24 | -0.08 -0.07 -0.02 | 0.42 0.00 | 2.15 1.68", "O1 | 1.45 1.32 0.31 | -0.07 0.02 0.00 | 0.00 0.00 | -1.49 -1.49", "O2 | 0.47 0.29 -1.95 | 0.08 -0.01 -0.06 | 0.07 0.00 | -1.50 -1.54", "O3 | -0.90 1.04 1.46 | 0.01 -0.24 0.20 | 0.10 0.00 | -1.50 -1.55", "O4 | -0.48 2.54 -0.82 | 0.04 0.56 0.03 | 0.14 0.00 | -1.47 -1.58", "Si1 | -1.35 3.10 -2.02 | -0.01 0.20 0.01 | 0.02 0.00 | 3.33 3.30", "O5 | -2.35 4.29 -1.49 | -0.14 0.19 -0.15 | 0.00 0.00 | -1.68 -1.68"]}, "curves_in_HSE06": {"columns": "x | Q in u½Å | the cell's energy in eV above its own minimum, of As_Si–H_i(-1) | of As_Si–H_i(-2). Brackets mark a point that the curve leaves out, as one charge's electrons are changing their state there or before it, and a dash one that wasn't obtained.", "points": ["-0.79 | -3.57 | 2.656 | (5.691)", "-0.62 | -2.81 | 1.451 | (4.470)", "-0.44 | -2.00 | 0.645 | (3.466)", "-0.26 | -1.17 | 0.195 | (2.606)", "0.00 | 0.00 | 0.000 | 1.581", "0.20 | 0.91 | 0.088 | 0.970", "0.40 | 1.81 | 0.317 | 0.524", "0.60 | 2.72 | 0.649 | 0.224", "0.80 | 3.63 | 1.060 | 0.054", "1.00 | 4.53 | 1.532 | 0.000", "1.32 | 5.98 | 2.394 | 0.132", "1.68 | 7.63 | 3.541 | 0.603", "2.04 | 9.23 | 4.845 | 1.420", "2.38 | 10.80 | (6.328) | 2.628"]}, "repeats": {"HSE06_in_72_sites_at_one_k_point": {"level_above_valence_band_eV": 6.34, "distance_u½Å": 3.96, "relaxation_energies_eV": [1.82, 1.94], "barriers_eV": {"electron": 0.03, "hole": "over 2.5"}, "sum_of_that_cell's_own_two_relaxation_energies_at_those_structures_eV": {"HSE06 in our DFT code": 2.93, "HSE06 in VASP 6.6.1, at 600 eV": 2.935, "the RPA on HSE06's orbitals, in our DFT code, for which one k-point is rough, above all in a narrow gap": 3.014}}, "HSE06_in_288_sites_at_one_k_point": {"level_above_valence_band_eV": 6.27, "distance_u½Å": 4.77, "relaxation_energies_eV": [1.88, 1.94], "barriers_eV": {"electron": 0.02, "hole": "over 2.5"}, "cross_sections_at_300_K_cm²": {"electron": 2.5e-22, "hole": "under 1e-24"}}}, "host_crystal": {"primitive_cell_Å": ["4.9192 0.0000 0.0000", "-2.4596 4.2602 0.0000", "0.0000 0.0000 5.4160"], "supercell_matrix": [[-2, 1, 0], [-2, -3, 0], [2, 1, 2]], "nearest_image_Å": 13, "means_over_directions_in_r²SCAN": {"optical_permittivity": 2.4, "static_permittivity": 4.5, "mean_longitudinal_optical_phonon_meV": 124}, "masses_of_one_band_and_valley_in_HSE06": {"electron": {"density_of_states": 0.49, "harmonic_mean": 0.49}, "hole": {"density_of_states": 4.2, "harmonic_mean": 3.0}}}, "notes_on_the_results": {"notes_with_values_in_HSE06_unless_they_name_another_method": ["This As_Si–H_i(-1) lies 0.43 eV above the lowest that was found at that charge, and so is metastable. The level between the two charges' lowest states is at 6.77 eV from the valence band's edge.", "As_Si–H_i(-1) is never the lowest charge (a negative U), by at least 0.19 eV: 0 and -2 are equal at 6.96 eV from the valence band's edge.", "In the search for starts this pair at -2 lay above its separated parts at every Fermi level, so there it isn't bound, and would last only while they can't move.", "In DD-r²SCAN and HISS an atom moves by over 0.6 Å, so one straight vibration describes the change only roughly.", "A level that involves a strongly relaxed state can depend on the cell. "]}, "run_times": ["HSE06 relaxation and search for lower electronic states in our DFT code, 4 runs (145 atoms): 22 to 31 s each on one H200.", "HSE06 in our DFT code: both charges' relaxations, the points of both curves, and the searches for lower electronic states, 3 runs (73 to 289 atoms): 113 to 372 s each on one H200.", "HSE06 relaxation of the perfect supercell, and band edges in the primitive cell, in our DFT code, 3 runs (72 to 288 atoms): 14 to 18 s each on one H200.", "HSE06 electron–phonon couplings with the band edges in our DFT code, 2 runs (145 to 289 atoms): 108 to 363 s each on one H200.", "DD-r²SCAN in our DFT code: both charges' relaxations, the points of both curves, and the searches for lower electronic states (145 atoms): 205 s on one H200.", "DD-r²SCAN relaxation of the perfect supercell, and band edges in the primitive cell, in our DFT code (144 atoms): 14 s on one H200.", "HISS in our DFT code: both charges' relaxations, the points of both curves, and the searches for lower electronic states (145 atoms): 196 s on one H200.", "HISS relaxation of the perfect supercell, and band edges in the primitive cell, in our DFT code (144 atoms): 24 s on one H200.", "r²SCAN in our DFT code: both charges' relaxations, the points of both curves, and the searches for lower electronic states (145 atoms): 473 s on 32 vCPUs (AMD EPYC).", "r²SCAN relaxation of the perfect supercell, and band edges in the primitive cell, in our DFT code (144 atoms): 10 s on 32 vCPUs (AMD EPYC).", "two points in the RPA on HSE06's orbitals in our DFT code, in the small cell, 2 runs (73 atoms): 113 to 195 s each on one H200."]}